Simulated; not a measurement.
{"stack_from_the_bottom_up": "Al3Zr(114) | 7 atomic planes of N-terminated TiN(111) | Al3Zr(114)", "subject": "The electrical resistance and the adhesion of a thin crystalline layer between two conductors, as at the floor of a via in a chip's wiring.", "series": ["Conductors on both sides of 7 atomic planes of N-terminated TiN(111) (what changes is the conductor, and with it the match of the lattices)", "Liners between two crystals of Al3Zr(114) (what changes is the liner, which is one sheet, a film of about 1 nm, or a few such films)"], "method": {"structure": "Plane-wave PAW r²SCAN in our DFT code, at 0 K, with a smooth cutoff centred on 510 eV and no spin–orbit coupling. The slab has 136 atoms and 60 Å², with vacuum beyond it and a dipole correction. Its crystals share one plane lattice, at which each bulk was relaxed along the normal. Each lead's outer planes keep that bulk's spacing, and the upper ones move as one block. The rest was relaxed with 16 k-points in the plane and 0.2 eV of Gaussian smearing, without spin.", "search": "The learned potentials PET-MAD-XS and PET-MAD proposed forms, in 360 relaxations and short anneals. Those varied each crystal's translation and twin, and the number of each lead's atoms at its face (by whole formula units), which come from or go to its bulk. 2 of 2 independent searches ended within 0.01 J/m² of PET-MAD's lowest. r²SCAN relaxed 4 forms, and the lowest that kept both leads' crystals whole is given. The faces, their terminations and orientation, and the repeat were chosen, and not searched. The interfaces were kept sharp, so mixing and reaction weren't tried.", "resistance": "Landauer transmission at zero bias between two semi-infinite perfect crystals, from plane-wave PAW DFT in our DFT code, in r²SCAN, PBEsol and LAK (the meta-GGA of Lebeda, Aschebrock and Kümmel), all on one structure. The junction's potential comes from a slab of 200 atoms, with about 15 Å or more of each crystal, k-points that span 38 Å or more, a Gaussian smearing of 0.1 eV and no search for lower electronic states. Each crystal's potential comes from a bulk run of its own. The plane waves fade out smoothly around 510 eV in r²SCAN, 480 eV in PBEsol and 570 eV in LAK. The conductance per area, G, is averaged over the electrons' energies at 300 K, with the atoms at rest, and is summed over 92 inequivalent k-points in r²SCAN, on a fixed mesh of 18×10. With G₁ and G₂ the perfect crystals' ballistic conductances, the specific resistance is 1/G − (1/G₁ + 1/G₂)/2, a formula that takes the arriving electrons' directions to be randomised. 1 fΩ m² is 10⁻¹⁵ Ω m².", "adhesion": "The work of adhesion parts two materials. A bare lead is left with a perfect, pure face, for which any atoms come from or go to its bulk, and a film stays on its other side. The stack has the same layers from both ends, so only its upper side was parted. Each half keeps the stack's plane lattice, and was shaken and relaxed by r²SCAN, with no search for reconstructions. The energies are single points with 32 k-points and 0.15 eV of smearing, extrapolated to none, each with a search for lower electronic states, which tries other magnetic orders in r²SCAN only. PBEsol and RPBE use r²SCAN's structures, scaled evenly to their own mean volume of the two leads."}, "checks_and_errors": {"resistance": "This method missed its lab check. On sharp joins of 27 pairs of elemental metals, the main method differed from the resistances measured in cold, mostly sputtered multilayers by a factor of 1.8 on average, with 16 too high, and several off by over threefold. A magnet counted by a quarter of the sum of its two spins' resistances. Without the 4 pairs that mix most in those samples the mean factor was 1.6. Where two pairs' measurements differ by over 75%, it ordered them rightly 83% of the time. Through a layer of h-BN it was many orders of magnitude under the one measurement, whose transferred sheet may not have been in clean contact. We found no usable measurement for a conducting liner, a residue or a compound's join. As a second code, SIESTA with TBtrans repeated 88 of our smaller junctions in PBEsol, on the same structures and by the same formula. Of those, 53 had a liner or residue, and 81 were drawn at random. It gave no result on 2 more. It hadn't finished 2 more. Our DFT code's whole resistance differed from SIESTA's by a median 1.9%, and by at most 17%.", "adhesion": "Works of adhesion missed our lab check, on 12 similar pairs, nearly all with Cu. Clean cells at 0 K differed from the measurements, most of which were made hot, by 99% of their size on average (10 too high).", "our_tests_of_these_stacks": "In 12 stacks, longer leads with refined k-points moved the resistance by under 4%, but by 9% through graphene. In eight, denser k-points moved the work by under 1%. Relaxing 4 Å more of each lead moved the work by up to 3%, and the resistance by up to 4% in six joins and by 5, 9 and 21% through three crystalline films. In 11 such stacks drawn at random, a search of twice the effort from another seed found a form over 0.01 J/m² lower once, by 0.08 J/m². The match matters more: Mo(001) | TiN(001) | Mo(001) had about three times the resistance and twice the adhesion with Mo[100] along TiN[110], atom for atom, as with their cube axes aligned, at 8:9 cells. ", "limits": "The film has no vacancies or grain boundaries, and its atoms are at rest, so it lacks a real film's own resistivity, and its resistance needn't rise with its thickness. A real liner is often amorphous, off its formula or oxidised. A small repeat has no widely spaced misfit dislocations, and fixes the crystals' orientation and strain."}, "layers_in_r²SCAN": {"lower Al3Zr": {"crystal": "D023", "surface_cells": 1, "principal_strains_in_the_plane_percent": [1.9, 0.2], "strain_along_the_normal_percent": -0.4}, "TiN": {"crystal": "rock salt", "surface_cells": 8, "principal_strains_in_the_plane_percent": [-0.4, -3.6], "height_from_its_lowest_atom_to_its_highest_A": 7.69, "mean_and_largest_distance_of_an_atom_from_its_crystal's_site_A": [0.04, 0.15], "least_angle_between_its_closest_rows_of_metal_atoms_and_those_of_the_crystal_below_deg": 0}, "upper Al3Zr": {"crystal": "D023", "surface_cells": 1, "principal_strains_in_the_plane_percent": [1.9, 0.2], "strain_along_the_normal_percent": -0.4, "least_angle_between_its_closest_rows_of_metal_atoms_and_those_of_the_crystal_below_deg": 0, "orientation": "the lower lead's"}, "atoms_added_to_the_lower_and_the_upper_lead's_perfect_face": [0, 0]}, "resistance": {"by_method": {"r²SCAN": {"specific_resistance_fOhm_m2": 3.77, "conductance_per_fOhm_m2": 0.1555, "perfect_crystal's_ballistic_conductance_per_fOhm_m2": 0.376, "percent_of_channels_reflected": 58.6, "change_in_the_resistance_on_every_other_k_point_percent": -3.1}, "PBEsol": {"specific_resistance_fOhm_m2": 3.68, "conductance_per_fOhm_m2": 0.1581, "perfect_crystal's_ballistic_conductance_per_fOhm_m2": 0.378, "percent_of_channels_reflected": 58.2, "change_in_the_resistance_on_every_other_k_point_percent": -2.6}, "LAK": {"specific_resistance_fOhm_m2": 3.84, "conductance_per_fOhm_m2": 0.1539, "perfect_crystal's_ballistic_conductance_per_fOhm_m2": 0.377, "percent_of_channels_reflected": 59.1, "change_in_the_resistance_on_every_other_k_point_percent": -4.0}}, "range_across_methods_as_percent_of_their_mean": 4.3, "what_it_adds_to_a_via_of_10_by_10_nm_in_r²SCAN_ohm": 37.7}, "adhesion": {"TiN | upper Al3Zr": {"work_of_adhesion_J_m2": {"r²SCAN": 4.16, "PBEsol": 4.83, "RPBE": 3.35}, "work_functions_of_the_parted_faces_in_r²SCAN_eV": {"lower half": 7.18, "upper half": 4.25}}}, "with_copper_for_comparison": {"Cu(111) | 7 atomic planes of N-terminated TiN(111) | Cu(111)": {"specific_resistance_fOhm_m2": {"r²SCAN": 2.62, "PBEsol": 2.2, "LAK": 2.89}, "work_of_adhesion_J_m2": {"r²SCAN": 1.85, "PBEsol": 2.19, "RPBE": 0.94}}}, "bonds_and_charges_in_r²SCAN": {"lower Al3Zr | TiN": {"spacing_of_the_two_first_layers_A": 1.19, "their_ranges_of_heights_A": [0.29, 0.15], "pairs_of_the_two_materials": {"Al-N": {"shortest_A": 1.98, "within_2.3_A": {"per_nm2": 30.2, "mean_A": 2.02}}, "Al-Ti": {"shortest_A": 2.95, "within_3.19_A": {"per_nm2": 30.2, "mean_A": 2.97}}, "Zr-N": {"shortest_A": 2.21, "within_2.59_A": {"per_nm2": 10.1, "mean_A": 2.23}}, "Zr-Ti": {"shortest_A": 3.11, "within_3.48_A": {"per_nm2": 10.1, "mean_A": 3.14}}}, "atoms_at_the_interface": {"lower Al3Zr": {"Zr": {"atoms": 2, "mean_bader_charge_e": 1.36}, "Al": {"atoms": 6, "mean_bader_charge_e": 1.43}}, "TiN": {"N": {"atoms": 8, "mean_bader_charge_e": -2.19}}}}, "TiN | upper Al3Zr": {"spacing_of_the_two_first_layers_A": 1.19, "their_ranges_of_heights_A": [0.15, 0.29], "pairs_of_the_two_materials": {"N-Al": {"shortest_A": 1.98, "within_2.3_A": {"per_nm2": 30.2, "mean_A": 2.02}}, "N-Zr": {"shortest_A": 2.21, "within_2.59_A": {"per_nm2": 10.1, "mean_A": 2.23}}, "Ti-Al": {"shortest_A": 2.95, "within_3.19_A": {"per_nm2": 30.2, "mean_A": 2.97}}, "Ti-Zr": {"shortest_A": 3.11, "within_3.48_A": {"per_nm2": 10.1, "mean_A": 3.14}}}, "atoms_at_the_interface": {"TiN": {"N": {"atoms": 8, "mean_bader_charge_e": -2.19}}, "upper Al3Zr": {"Zr": {"atoms": 2, "mean_bader_charge_e": 1.36}, "Al": {"atoms": 6, "mean_bader_charge_e": 1.42}}}}, "the leads' deeper relaxed planes": {"lower Al3Zr": {"Zr": {"atoms": 4, "mean_bader_charge_e": 0.82}, "Al": {"atoms": 12, "mean_bader_charge_e": -0.35}}, "upper Al3Zr": {"Zr": {"atoms": 4, "mean_bader_charge_e": 0.82}, "Al": {"atoms": 12, "mean_bader_charge_e": -0.35}}}, "net_bader_charge_e_per_nm2": {"lower Al3Zr": 17.5, "TiN": -35.0, "upper Al3Zr": 17.5}}, "structure": {"about": "The relaxed slab. Its first 16 atoms and its next 16 are perfect crystal, which the lower and the upper lead continue.", "cell_A": [[5.7678, 0.0, 0.0], [-2.8839, 10.3256, 0.0], [0.0, 0.0, 43.0]], "atoms_A": [["Zr", 0.0, 9.064, 8.976], ["Al", 0.0, 3.988, 8.923], ["Al", 4.327, 1.414, 8.916], ["Al", 1.441, 1.414, 8.916], ["Al", 1.442, 6.577, 8.916], ["Al", -1.442, 6.577, 8.916], ["Al", 2.884, 9.165, 8.91], ["Zr", 2.884, 4.089, 8.856], ["Zr", 2.884, 7.504, 6.62], ["Al", 2.884, 2.428, 6.566], ["Al", -1.441, 10.179, 6.56], ["Al", 1.441, 10.179, 6.56], ["Al", 4.326, 5.017, 6.56], ["Al", 1.442, 5.017, 6.56], ["Al", 0.0, 7.605, 6.554], ["Zr", 0.0, 2.529, 6.5], ["Zr", -0.002, 6.724, 32.987], ["Al", 2.882, 1.474, 33.041], ["Al", 1.44, 9.211, 33.047], ["Al", -1.444, 9.211, 33.047], ["Al", 4.324, 4.048, 33.047], ["Al", 1.441, 4.048, 33.047], ["Al", 2.882, 6.623, 33.053], ["Zr", -0.002, 1.373, 33.107], ["Zr", 2.882, 8.284, 35.343], ["Al", -0.002, 3.034, 35.397], ["Al", 1.44, 0.446, 35.403], ["Al", 4.324, 0.446, 35.403], ["Al", 1.44, 5.608, 35.403], ["Al", -1.443, 5.608, 35.403], ["Al", -0.002, 8.183, 35.41], ["Zr", 2.882, 2.933, 35.463], ["Zr", 0.0, 3.56, 15.895], ["Al", 2.883, 8.756, 16.098], ["Al", 1.496, 6.208, 16.038], ["Al", -1.497, 6.208, 16.038], ["Al", 1.487, 1.031, 16.127], ["Al", 4.279, 1.031, 16.127], ["Al", 2.883, 3.557, 16.105], ["Zr", -0.001, 8.763, 15.836], ["Zr", 2.884, 1.894, 13.711], ["Al", 0.0, 7.073, 13.652], ["Al", 4.308, 4.563, 13.606], ["Al", 1.46, 4.563, 13.607], ["Al", 1.444, 9.747, 13.662], ["Al", -1.445, 9.747, 13.662], ["Al", 0.0, 1.99, 13.604], ["Zr", 2.884, 7.258, 13.594], ["Zr", 0.0, 0.299, 11.373], ["Al", 2.884, 5.543, 11.292], ["Al", 1.446, 2.999, 11.25], ["Al", 4.322, 3.001, 11.252], ["Al", -1.439, 8.158, 11.276], ["Al", 1.44, 8.157, 11.275], ["Al", 2.884, 0.429, 11.243], ["Zr", -0.001, 5.68, 11.199], ["N", 1.494, 7.888, 17.252], ["N", -1.496, 7.888, 17.252], ["N", -0.001, 0.175, 17.138], ["N", 2.883, 0.218, 17.274], ["N", 1.486, 2.716, 17.289], ["N", 4.281, 2.717, 17.289], ["N", 2.883, 5.295, 17.145], ["N", -0.001, 5.417, 17.138], ["Ti", 2.884, 7.077, 18.557], ["Ti", 0.0, 7.027, 18.49], ["Ti", -1.431, 9.612, 18.522], ["Ti", 1.43, 9.612, 18.52], ["Ti", 2.884, 1.902, 18.574], ["Ti", 0.0, 1.901, 18.548], ["Ti", 4.338, 4.468, 18.505], ["Ti", 1.43, 4.467, 18.504], ["N", 2.883, 8.767, 19.756], ["N", -0.001, 8.76, 19.726], ["N", 1.436, 1.006, 19.759], ["N", 4.331, 1.006, 19.759], ["N", 2.883, 3.622, 19.753], ["N", -0.001, 3.6, 19.724], ["N", -1.442, 6.182, 19.74], ["N", 1.44, 6.182, 19.74], ["Ti", -1.431, 7.894, 20.982], ["Ti", 1.429, 7.896, 20.981], ["Ti", 2.883, 0.153, 21.003], ["Ti", -0.001, 0.147, 20.989], ["Ti", 4.325, 2.732, 20.982], ["Ti", 1.441, 2.732, 20.982], ["Ti", -0.001, 5.312, 20.961], ["Ti", 2.883, 5.317, 20.974], ["N", -1.442, 9.608, 22.223], ["N", 1.44, 9.608, 22.223], ["N", 2.883, 1.864, 22.239], ["N", -0.001, 1.842, 22.21], ["N", 4.319, 4.459, 22.204], ["N", 1.446, 4.458, 22.204], ["N", -0.001, 7.03, 22.237], ["N", 2.883, 7.023, 22.207], ["Ti", -0.002, 8.762, 23.473], ["Ti", 2.882, 8.713, 23.406], ["Ti", 4.313, 0.996, 23.458], ["Ti", 1.452, 0.997, 23.459], ["Ti", -0.002, 3.562, 23.389], ["Ti", 2.882, 3.563, 23.415], ["Ti", 1.429, 6.178, 23.441], ["Ti", -1.432, 6.177, 23.443], ["N", 2.883, 0.047, 24.825], ["N", -0.001, 0.169, 24.818], ["N", 4.369, 2.747, 24.674], ["N", 1.397, 2.748, 24.674], ["N", 0.0, 5.246, 24.689], ["N", 2.883, 5.29, 24.825], ["N", 1.494, 7.902, 24.711], ["N", -1.496, 7.902, 24.711], ["Zr", 2.883, 1.904, 26.068], ["Al", 2.883, 7.034, 25.865], ["Al", 4.371, 4.433, 25.836], ["Al", 1.395, 4.434, 25.836], ["Al", -1.497, 9.582, 25.925], ["Al", 1.495, 9.582, 25.925], ["Al", -0.001, 1.907, 25.859], ["Zr", -0.001, 7.027, 26.127], ["Zr", -0.002, 3.569, 28.253], ["Al", -0.001, 8.717, 28.311], ["Al", 1.443, 6.042, 28.301], ["Al", -1.446, 6.043, 28.301], ["Al", 4.342, 0.901, 28.357], ["Al", 1.422, 0.901, 28.356], ["Al", 2.882, 3.474, 28.359], ["Zr", 2.883, 8.531, 28.369], ["Zr", 2.882, 5.164, 30.591], ["Al", 2.883, 10.246, 30.671], ["Al", -1.441, 7.632, 30.688], ["Al", 1.438, 7.631, 30.688], ["Al", 1.437, 2.464, 30.713], ["Al", 4.328, 2.462, 30.711], ["Al", -0.001, 5.034, 30.72], ["Zr", -0.001, 10.11, 30.764]]}, "run_times": ["r²SCAN relaxation of a bulk crystal, in our DFT code (8 atoms): 50 s on 16 vCPUs (AMD EPYC).", "r²SCAN relaxation of a bulk crystal, in our DFT code (2 atoms): 5 s on 8 vCPUs (AMD EPYC).", "r²SCAN relaxation of the bulk crystals on their common plane lattice, in our DFT code (8 atoms): 364 s on 16 vCPUs (Intel Xeon).", "search for the stack's forms with the learned potentials PET-MAD-XS and PET-MAD, 2 runs (136 atoms): 478 to 653 s each on 16 vCPUs (AMD EPYC, Intel Xeon).", "r²SCAN relaxation of the stack, in our DFT code, 4 runs (136 atoms): 227 to 1,188 s each on 16 vCPUs (AMD EPYC, Intel Xeon).", "r²SCAN single point, in our DFT code (136 atoms): 83 s on one H100.", "r²SCAN relaxation of one of the parted halves, in our DFT code, 2 runs (40 to 96 atoms): 74 to 298 s each on 16 vCPUs (Intel Xeon).", "r²SCAN single point, in our DFT code, 2 runs (40 to 96 atoms): 647 to 2,059 s each on 16 vCPUs (AMD EPYC, Intel Xeon).", "PBEsol relaxation of a bulk crystal, in our DFT code (8 atoms): 63 s on 16 vCPUs (Intel Xeon).", "PBEsol single point, in our DFT code, 2 runs (40 to 96 atoms): 268 to 791 s each on 16 vCPUs (AMD EPYC, Intel Xeon).", "RPBE relaxation of a bulk crystal, in our DFT code (8 atoms): 91 s on 16 vCPUs (Intel Xeon).", "RPBE single point, in our DFT code, 2 runs (40 to 96 atoms): 170 to 743 s each on 16 vCPUs (AMD EPYC).", "PBEsol single point, in our DFT code (136 atoms): 40 s on one H100.", "RPBE single point, in our DFT code (136 atoms): 36 s on one H100.", "r²SCAN transmission in our DFT code (200 atoms): 74 s on one H100.", "PBEsol transmission in our DFT code (200 atoms): 72 s on one H100.", "LAK transmission in our DFT code (200 atoms): 89 s on one H100."]}